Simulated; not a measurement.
{"formula": "C3H8N2O6Zn", "space_group": "P2_12_12_1", "property": "orbital make-up of the electronic states", "method": {"name": "r²SCAN+rVV10, with Löwdin's projections of the states", "program": "our DFT code", "known_error": "In our tests on 61 crystals, our DFT code and VASP agreed within 0.05 eV on a centre and 1 point on a share nine times in ten, but another choice of orbitals often changes a share by 10 to 60% of itself, and typically moves a centre by 0.1 eV, or by 0.3 for an early metal's d and 0.7 for a metal's p."}, "notes": ["Our DFT code projects the states on free atoms' orbitals, made orthogonal by Löwdin's method, and our own script averages over energy, so counts and shares are approximate.", "A shell's centre is the mean energy of the middle 80% of its filled states, over all its element's atoms, and its marks are the means around their 10% and 90% points. Its count includes its share of the bonds, so a formally empty shell has one too.", "What a shell has below the lowest energy that is counted, as in the 2s bands of N, O and F, is left out, so its count can be short.", "In our tests against measurement (in arXiv:1505.05245 and arXiv:2007.11150), r²SCAN put the d states of Zn and Cd 1.6 to 3.2 eV too high.", "Energies are from the valence-band top, and states are counted down to −12 eV, or −17 for Zn 3d. A shell may have gaps between its marks, so its centre is a mean and needn't be a level. Weight in a distant band can pull a mark far out, and the centre too.", "The shares of the highest filled and the lowest empty state are means over any states that are degenerate with them. Those within 0.3 eV can differ, since a flatter band nearby can outweigh that state.", "The rest of the states lies in shells that aren't named, such as most elements' outer s, or in no orbital, as between the atoms. Most metals' empty p shells aren't projected on, so their neighbours' counts and shares take in part of that weight.", "The remaining notes are on the crystal's structure and ground state.", "The gap in r²SCAN+rVV10 is typically 20 to 30% too narrow, by our tests."], "values": {"filled_shells": {"N 2p": {"electrons_per_atom": 3.8, "centre_eV": -6.55, "lower_mark_eV": -9.1, "upper_mark_eV": -1.6}, "H 1s": {"electrons_per_atom": 0.6, "centre_eV": -6.62, "lower_mark_eV": -9.6, "upper_mark_eV": -1.3}, "Zn 3d": {"electrons_per_atom": 10.0, "centre_eV": -3.83, "lower_mark_eV": -5.4, "upper_mark_eV": -2.1}, "C 2p": {"electrons_per_atom": 1.9, "centre_eV": -6.3, "lower_mark_eV": -9.2, "upper_mark_eV": -4.1}, "O 2p": {"electrons_per_atom": 4.8, "centre_eV": -3.51, "lower_mark_eV": -7.7, "upper_mark_eV": -0.8}}, "shares_within_0.3_eV_of_the_valence_band_top_percent": {"O 2p": 77, "Zn 3d": 18, "H 1s": 1, "N 2p": 1, "the rest": 2}, "shares_within_0.3_eV_of_the_conduction_band_bottom_percent": {"C 2p": 52, "O 2p": 31, "H 1s": 3, "N 2p": 1, "the rest": 12}, "shares_of_the_highest_filled_state_percent": {"O 2p": 79, "Zn 3d": 19, "the rest": 1}, "shares_of_the_lowest_empty_state_percent": {"C 2p": 50, "O 2p": 30, "H 1s": 3, "N 2p": 1, "the rest": 16}}, "structure": {"cell": {"a": 7.208, "b": 7.928, "c": 13.786}, "sites": [["N", "4a", 0.1865, 0.213, 0.0396], ["N", "4a", 0.2323, 0.6845, 0.4639], ["H", "4a", 0.0031, 0.3273, 0.4908], ["H", "4a", 0.0086, 0.9885, 0.7179], ["H", "4a", 0.0238, 0.9233, 0.3062], ["H", "4a", 0.0877, 0.6894, 0.4612], ["H", "4a", 0.2324, 0.2651, 0.1028], ["H", "4a", 0.212, 0.2795, 0.8976], ["H", "4a", 0.2447, 0.0956, 0.0365], ["H", "4a", 0.225, 0.4377, 0.9796], ["Zn", "4a", 0.2394, 0.2828, 0.6642], ["C", "4a", 0.0001, 0.9807, 0.2341], ["C", "4a", 0.0097, 0.0581, 0.7869], ["C", "4a", 0.0102, 0.6916, 0.9942], ["O", "4a", 0.0733, 0.4959, 0.6415], ["O", "4a", 0.0824, 0.1282, 0.5736], ["O", "4a", 0.0854, 0.9217, 0.1627], ["O", "4a", 0.0945, 0.1973, 0.7889], ["O", "4a", 0.1109, 0.6022, 0.2719], ["O", "4a", 0.1194, 0.6071, 0.0468]], "relaxed_in": "r²SCAN+rVV10", "starting_structure": "a measured one from the Crystallography Open Database"}, "ground_state": {"method": "r²SCAN+rVV10", "program": "our DFT code", "energy_above_hull_meV_per_atom": 173, "magnetic_order": "none"}, "run_times": {"this_property": ["Our DFT code, r²SCAN+rVV10 single point with density of states (80 atoms, 48 k-points, 224-point k-mesh for the density of states): 4.7 min on 16 vCPUs (AMD EPYC)."]}}